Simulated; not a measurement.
{"formula": "Ca2Ni3ZnGe4", "space_group": "P-4m2", "property": "relaxed structure and formation energy", "method": {"name": "r²SCAN", "program": "dft", "known_error": "On alloys and other crystals with few anions or none in our tests, it missed measured formation enthalpies by 0.05 eV per atom and volumes by 1.5% on average. Its competing phases and elements may have used any of our builds. Put on one zero, their energies agreed within 0.13 meV per atom in nine of ten, but about one magnetic run in fifty ended in another state."}, "notes": ["A learned potential took the relaxation's first steps, and DFT finished it. No distortion of lower symmetry was looked for, except any that an order of spins or orbitals brings, so the crystal may be unstable against one.", "The hull is built from a list of measured and predicted phases of these elements, in the same method. Most of those were relaxed by a learned potential and then loosely by DFT, which in a few left the potential's cell as it was.", "In our tests the cohesive energies of 22 transition metals missed by 0.4 eV per atom on average, and a compound carries its elements' errors in proportion.", "The states at the Fermi level are averaged over about 0.1 eV.", "A label such as Ni1 counts that element's sites, in the structure's order.", "The formation energy is relative to fcc Ca, ferromagnetic fcc Ni, hcp Zn and diamond Ge.", "Our list of phases has no other structure of this formula, so none was compared."], "structure": {"cell": {"a": 4.096, "c": 9.913}, "sites": [["Ca", "2g", 0, 0.5, 0.2531], ["Ni", "1a", 0, 0, 0], ["Ni", "2g", 0, 0.5, 0.621], ["Zn", "1b", 0.5, 0.5, 0], ["Ge", "1c", 0.5, 0.5, 0.5], ["Ge", "1d", 0, 0, 0.5], ["Ge", "2g", 0, 0.5, 0.8587]], "relaxed_in": "r²SCAN", "before_relaxation": {"source": "a calculated one from the Alexandria database", "space_group": "P-4m2", "cell": {"a": 4.132, "c": 10.039}, "sites": [["Ca", "2g", 0, 0.5, 0.2526], ["Ni", "1a", 0, 0, 0], ["Ni", "2g", 0, 0.5, 0.6227], ["Zn", "1b", 0.5, 0.5, 0], ["Ge", "1c", 0.5, 0.5, 0.5], ["Ge", "1d", 0, 0, 0.5], ["Ge", "2g", 0, 0.5, 0.8582]]}}, "values": {"formation_energy_eV_per_atom": -0.498, "energy_above_hull_meV_per_atom": 21, "cohesive_energy_eV_per_atom": 4.01, "band_gap_eV": 0.0, "states_at_fermi_level_per_eV_per_atom": 0.43, "unenhanced_sommerfeld_coefficient_mJ_per_K2_per_mol_of_atoms": 1.02, "density_g_per_cm3": 6.11, "volume_Å3_per_atom": 16.63, "magnetic_order": "none", "dimensions_of_bonding": 3, "is_polar": false, "nearest_neighbours_Å": {"Ni–Ge": 2.36, "Zn–Ge": 2.48, "Ca–Ge": 3.1}, "neighbours": {"Ca": "8 Ge (4 at 3.10 and 4 at 3.19 Å), 6 Ni (4 at 3.15 and 2 at 3.24 Å) and 2 Zn at 3.24 Å", "Ni1": "4 Ge at 2.48 Å, 4 Zn at 2.90 Å and 4 Ca at 3.24 Å", "Ni2": "5 Ge (1 at 2.36 and 4 at 2.37 Å) and 4 Ca at 3.15 Å", "Zn": "4 Ge at 2.48 Å, 4 Ni at 2.90 Å and 4 Ca at 3.24 Å", "Ge1 and Ge2": "4 Ni at 2.37 Å, 4 Ge at 2.90 Å and 4 Ca at 3.19 Å [distorted cuboctahedron]", "Ge3": "3 Ni (1 at 2.36 and 2 at 2.48 Å), 2 Zn at 2.48 Å and 4 Ca at 3.10 Å"}, "shortest_distances_of_other_pairs_Å": {"Ni–Ni": 3.76}, "lowest_mixture_of_other_formulas": [{"formula": "CaNi2Ge2", "space_group": "I4/mmm", "share_of_atoms": 0.5, "formation_energy_eV_per_atom": -0.557, "structure_is_from": "the Materials Project"}, {"formula": "CaZnGe", "space_group": "P6_3/mmc", "share_of_atoms": 0.3, "formation_energy_eV_per_atom": -0.624, "structure_is_from": "the Materials Project"}, {"formula": "NiGe", "space_group": "Pnma", "share_of_atoms": 0.2, "formation_energy_eV_per_atom": -0.263, "structure_is_from": "the Materials Project"}], "energy_above_that_mixture_meV_per_atom": 21}, "notes_on_the_results": {"notes": ["No lower state came from starting with parallel or opposed spins."]}, "run_times": {"relaxation_and_ground_state": ["The learned potential PET-OMat, first guess at the structure, which DFT may not use (10 atoms): 9 s on 4 vCPUs (AMD EPYC).", "r²SCAN single point, 10 runs: from 14 s (10 atoms, 196 k-points, light settings) to 60 s (20 atoms, 100 k-points, spin-polarised, light settings) on 4 vCPUs (AMD EPYC), summing to 4.8 min.", "r²SCAN single point (20 atoms, 128 k-points, spin-polarised, light settings): 30 s on 16 vCPUs (AMD EPYC).", "r²SCAN relaxation, 2 runs (10 atoms): 10 s (256 k-points, 5 steps) and 20 s (576 k-points, 4 steps) on 16 vCPUs (AMD EPYC).", "r²SCAN single point with band energies (10 atoms, 256 k-points, bands at 148 k-points): 15 s on 16 vCPUs (AMD EPYC).", "Together these used 40 vCPU-minutes."]}}